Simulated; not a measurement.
{"formula": "AlN", "space_group": "P6_3mc", "property": "self-trapping of a carrier as a small polaron", "of": {"carrier": "hole"}, "method": {"name": "r²SCAN supercell at one k-point, searched from several distortions in PBEsol, with the carrier's self-interaction avoided by taking its energy from an orbital of the distorted, neutral cell and its forces from a run with a twentieth of it, and corrected for the cell's size", "program": "VASP 6.6.1, with our DFT code for the permittivities, and pydefect 0.10.1 for the correction", "known_error": "In 34 cases in oxides and halides, of which only three were free holes, it agreed with measurement on whether a carrier traps itself."}, "notes": ["A starting distortion around a single atom was calculated for N, and for no other element.", "The remaining notes are on the crystal's structure and ground state.", "The gap in r²SCAN is typically 20 to 30% too narrow, by our tests."], "caution": "The crystal's structure or ground state is in some doubt; see the notes after the results.", "structure": {"cell": {"a": 3.107, "c": 4.979}, "sites": [["Al", "2b", "1/3", "2/3", 0], ["N", "2b", "1/3", "2/3", 0.3816]], "relaxed_in": "r²SCAN", "starting_structure": "a measured one from the Crystallography Open Database"}, "values": {"trapping_energy_eV": 0.0}, "ground_state": {"method": "r²SCAN", "program": "our DFT code", "energy_above_hull_meV_per_atom": 0, "magnetic_order": "none"}, "notes_on_the_results": {"notes": ["The supercell has 64 atoms, and its images lie 9.6 Å apart. In that cell, at one mean-value k-point, away from Γ, VASP relaxed one starting distortion with PBEsol, in which it never bound the hole, and then that one with r²SCAN. In r²SCAN, at that k-point, the undistorted cell's highest filled orbital is 94% on N and 6% on Al, counting only what lies within spheres about the atoms.", "No self-trapped hole was found. Held on a single N (one with 4 Al neighbours), it costs 0.14 eV more than a free hole at the valence-band top, and is on the verge of spreading out. So the trapping energy is given as 0. A large polaron, wider than the cell, isn't ruled out.", "The remaining notes are on the crystal's structure and ground state.", "Only estimates put some other structures of this formula higher, so one may still be lower. They rest partly on a stored DFT result in our DFT code's r²SCAN, and partly on structures that a learned potential relaxed, and DFT didn't."]}, "run_times": {"this_property": ["Our DFT code, r²SCAN single point (4 atoms, 320 k-points): 4 s on 4 vCPUs (AMD EPYC).", "Our DFT code, r²SCAN DFPT Γ-point phonons, permittivity and Born charges with their ground state (4 atoms, 320 k-points, 320-point k-mesh for the density and further k-points of its own for the field's response): 8 s on 4 vCPUs (Intel Xeon).", "pydefect, finite-size charge corrections, 2 runs: 2 s each on 4 vCPUs (Intel Xeon)."]}}